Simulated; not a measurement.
{"formula": "C6H4Ag2N8", "space_group": "Pna2_1", "property": "doping limits", "method": {"name": "r²SCAN+rVV10 supercells of the charged native defects, at one k-point, corrected for their size, and set against HSE06's band edges", "program": "VASP 6.6.1, with our DFT code for the band edges and the permittivity, and pydefect 0.10.1 for the correction", "known_error": "Where two crystals' limits differed by 0.75 eV or more, the one with the lower value had reached the higher measured carrier density in 26 of 26 p-type pairs, mostly against three oxides, and 36 of 47 n-type ones, and in wide gaps the limits can be too hopeful by 0.7 eV or more."}, "notes": ["A limit is the Fermi level at which the first of these native defects costs nothing, and says nothing of whether a dopant dissolves or is shallow.", "The remaining notes are on the crystal's structure and ground state.", "r²SCAN makes azides too stable beside N₂. So an azide can seem stable though the real one would release energy by giving off N₂.", "The gap in r²SCAN+rVV10 is typically 20 to 30% too narrow, by our tests."], "caution": "The crystal's structure or ground state is in some doubt; see the notes after the results.", "structure": {"cell": {"a": 12.65, "b": 3.493, "c": 19.871}, "sites": [["Ag", "4a", 0.1447, 0.1579, 0], ["Ag", "4a", 0.15, 0.7929, 0.3896], ["C", "4a", 0.1386, 0.6438, 0.6753], ["C", "4a", 0.1427, 0.3927, 0.7907], ["C", "4a", 0.1543, 0.9729, 0.1542], ["C", "4a", 0.1883, 0.7113, 0.6145], ["C", "4a", 0.1969, 0.9052, 0.2173], ["C", "4a", 0.1964, 0.4846, 0.7281], ["N", "4a", 0.0079, 0.6694, 0.0359], ["N", "4a", 0.0194, 0.2742, 0.8595], ["N", "4a", 0.0374, 0.3787, 0.7966], ["N", "4a", 0.0693, 0.305, 0.5036], ["N", "4a", 0.1101, 0.2265, 0.8917], ["N", "4a", 0.1491, 0.2803, 0.4725], ["N", "4a", 0.1889, 0.2986, 0.8491], ["N", "4a", 0.2103, 0.1219, 0.1032], ["H", "4a", 0.0558, 0.7122, 0.6817], ["H", "4a", 0.0734, 0.8957, 0.1426], ["H", "4a", 0.1461, 0.8384, 0.573], ["H", "4a", 0.1472, 0.7795, 0.2559]], "relaxed_in": "r²SCAN+rVV10", "starting_structure": "a measured one from the Crystallography Open Database"}, "values": {"host_band_gap_eV": 2.84, "p_type_limit_above_valence_band_eV": null, "n_type_limit_below_conduction_band_eV": 1.01, "growth_for_these_limits": "the only one that competing phases leave"}, "ground_state": {"method": "r²SCAN+rVV10", "program": "our DFT code", "energy_above_hull_meV_per_atom": 359, "magnetic_order": "none"}, "notes_on_the_results": {"notes": ["The limits are from vacancies of Ag, C, N and H; the vacancies of whole C₆N₅H₄ and N₃ groups; interstitial Ag, C, N and H; the antisites Ag on C, Ag on N, Ag on H, C on Ag, C on N, C on H, N on Ag, N on C, N on H, H on Ag, H on C and H on N. Of the sites of C, N and H, only three each were calculated. Net charges are in brackets, with any spin. The elements' usual charges are no guide here, so each is taken with its electrons paired at growing charges of both signs, up to one that is too great for it, and beyond 4 only as far as its ions' full charges lead. Unpaired electrons are tried where one of those states has a level for them. A listed state needn't be the defect's stable one anywhere in the gap, and at a high charge may include carriers that the host traps beside it. A defect that rebuilds its bonds in a way that wasn't calculated may cost less, which would make a limit too hopeful. No group was calculated as an interstitial. The supercell has 240 atoms, and its images lie 10.5 Å apart. There, at one mean-value k-point, away from Γ, VASP relaxed 430 defect structures with PBEsol, and then, with r²SCAN+rVV10, each defect's best at each charge that it held. A relaxation stops, often at its first step in the second functional, once it is predicted to gain under 4 meV more in the first or 8 meV in the second, and that gain is counted. One that runs out of steps may have up to 50 meV left. The size correction (after Kumagai and Oba) uses a static permittivity taken as 4.9 to 6.0 by axis. In our DFT code's perturbation theory with r²SCAN a polar vibration is too near zero in frequency to fix the permittivity, and that vibration is taken as real and very soft.", "Aligned by the mean electrostatic potential, HSE06's valence-band top lies 0.52 eV below r²SCAN+rVV10's, and its conduction-band bottom 0.43 eV above r²SCAN+rVV10's, whose gap is 1.89 eV with the supercell's settings. The chemical potentials are bounded by the crystal's competing phases, calculated in our DFT code with r²SCAN+rVV10 at 0 K, and by H₂ and N₂ at 1000 K and 1 bar, with free energies from CODATA and the NIST-JANAF tables. Any lower form of its own formula is ignored. These energies put the crystal 350 meV per atom above its competing phases of other formulas, so it is taken as level with them, which narrows the chemical potentials' range or fixes them. No growth is in equilibrium with so unstable a crystal. Its own atoms' chemical potentials are on average 0.35 eV higher than those that are used, and one element's may be many times that, which could shift a limit either way. By that average the C₆N₅H₄ vacancy, which sets the p-type limit, would cost 5.2 eV more. So that limit doesn't count as a value, by any hybrid's band edges.", "p-type limit, only for information: 3.15 eV, counted from the valence-band top into the gap. With the Fermi level there, the C₆N₅H₄ vacancy (+) costs nothing. This is with chemical potentials, counted from the elements at 0 K, of 0.00 eV for Ag, 0.00 eV for C, 0.00 eV for N and −0.58 eV for H, in equilibrium with elemental Ag, elemental C and solid C₃H₆N₆. By these energies the crystal can't form from H₂ and N₂ at 1000 K and 1 bar (−0.71 eV for H and −1.03 eV for N).", "In that growth, with the Fermi level at the valence-band top, the formation energies, in the order in which the donors would pin it, are −3.15 eV for the C₆N₅H₄ vacancy (+), −2.56 eV for the N vacancy (+), −2.34 eV for the N₃ vacancy (+), −1.98 eV for interstitial N (+), −0.84 eV for Ag on N (+, spin 1/2), −1.67 eV for Ag on N (2+), −0.83 eV for H on C (+), −0.73 eV for interstitial H (+), −0.54 eV for N on C (+), −0.41 eV for interstitial C (+, spin 1/2), −0.21 eV for interstitial Ag (+), 1.88 eV for C on Ag (2+, spin 1/2), 1.48 eV for the H vacancy (+), 1.65 eV for C on N (+, spin 1), 1.81 eV for Ag on H (+, spin 1/2), 2.48 eV for Ag on C (+), 2.64 eV for C on Ag (+) and 3.91 eV for C on H (+). For the C vacancy (2+), a lower form of the H vacancy (+), interstitial C (2+), a lower form of Ag on C (+), Ag on H (2+), a lower form of C on Ag (+), a lower form of C on H (+), N on H (2+) and H on N (2+) there is only a rough estimate from PBEsol, by which each would pin the Fermi level later. Around the C₆N₅H₄ vacancy (+), one N atom nearby moves 2.2 Å.", "n-type limit: 1.01 eV, counted from the conduction-band bottom into the gap. With the Fermi level there, the Ag vacancy (−) costs nothing. This is in the same growth.", "In that growth, with the Fermi level at the conduction-band bottom, the formation energies, in the order in which the acceptors would pin it, are −1.01 eV for the Ag vacancy (−), −0.13 eV for H on Ag (−, spin 1/2), −0.13 eV for C on N (−), 0.35 eV for N on C (−), 0.36 eV for the N vacancy (−), 0.51 eV for the H vacancy (−), 1.30 eV for N on H (2−), 0.75 eV for interstitial H (−), 0.83 eV for H on C (−), 1.70 eV for N on Ag (2−), 1.78 eV for the C vacancy (2−), 2.21 eV for interstitial C (2−), 1.15 eV for N on H (−, spin 1/2), 2.63 eV for H on N (2−), 1.57 eV for interstitial Ag (−), 6.33 eV for the C vacancy (4−), 1.72 eV for the C vacancy (−, spin 1/2), 1.76 eV for H on N (−, spin 1/2), 3.53 eV for Ag on N (2−), 1.91 eV for interstitial C (−, spin 1/2), 2.06 eV for interstitial N (−), 2.28 eV for N on Ag (−, spin 1/2), 2.36 eV for C on H (−), 2.44 eV for C on Ag (−), 3.38 eV for Ag on N (−, spin 1/2) and 3.55 eV for Ag on C (−). Where a defect costs more at a greater charge, by these energies it never takes that charge with the Fermi level in the gap. For interstitial C (4−), a lower form of interstitial N (−), a lower form of Ag on C (−), a lower form of N on Ag (2−) and a lower form of H on C (−) there is only a rough estimate from PBEsol, by which each would pin the Fermi level later. Around the Ag vacancy (−), its 4 nearest N (at first 2.19 to 2.43 Å away) move by under 0.05 Å on average, and its nearest H (at first 2.66 Å away) moves about 0.05 Å inwards.", "HSE06 often falls short in a gap this wide. DD-RSH-CAM, a hybrid whose exact exchange follows the crystal's screening in r²SCAN, puts the band edges 4.4 eV apart, by our DFT code and without spin–orbit coupling. With its edges in place of HSE06's, the same defects would give a p-type limit of 4.05 eV and an n-type limit of 1.65 eV. In our tests on four oxides and nitrides, published n-type limits lay within about 0.2 eV of DD-RSH-CAM's, and three p-type ones between the two hybrids'.", "The Ag vacancy (+), the C vacancy (4+), the C vacancy (3+), the N vacancy (3+), the N vacancy (2+), the H vacancy (3+), the H vacancy (2+), the C₆N₅H₄ vacancy (3+), the C₆N₅H₄ vacancy (2+), the N₃ vacancy (3+), the N₃ vacancy (2+), interstitial Ag (3+), interstitial Ag (2+), interstitial C (4+), interstitial C (3+), interstitial N (3+), interstitial N (2+), interstitial H (3+), interstitial H (2+), Ag on C (3+), Ag on C (2+), Ag on N (4+), Ag on N (3+), Ag on H (4+), Ag on H (3+), C on Ag (3+), C on Ag (4+), C on N (3+), C on N (2+), C on H (3+), C on H (2+), N on Ag (2+), N on Ag (+), N on C (3+), N on C (2+), N on H (4+), N on H (3+), H on Ag (2+), H on Ag (+), H on C (3+), H on C (2+), H on N (4+) and H on N (3+) are left out, since each doesn't hold that charge here, and takes electrons from the valence band or from distant atoms. The Ag vacancy (3−), the Ag vacancy (2−), the C vacancy (3−), the N vacancy (3−), the N vacancy (2−), the H vacancy (3−), the H vacancy (2−), the C₆N₅H₄ vacancy (−), the N₃ vacancy (−), interstitial Ag (3−), interstitial Ag (2−), interstitial N (3−), interstitial N (2−), interstitial H (3−), interstitial H (2−), Ag on C (3−), Ag on C (2−), Ag on N (4−), Ag on N (3−), Ag on H (2−), Ag on H (−), C on Ag (3−), C on Ag (2−), C on N (3−), C on N (2−), C on H (3−), C on H (2−), N on Ag (4−), N on Ag (3−), N on C (3−), N on C (2−), N on H (4−), N on H (3−), H on Ag (2−), H on C (3−), H on C (2−), H on N (4−) and H on N (3−) are left out, since each doesn't hold that charge here, and gives electrons to the conduction band or to distant atoms. Whether a defect holds a charge was tested only in PBEsol or r²SCAN, so a state that is left out might be held with the Fermi level between r²SCAN's band edge and HSE06's. One of the runs for each of H on N (2+), Ag on C (−) and N on H (2−) gave no usable energy, so a cheaper form may have been missed. A hole or an electron in a wide orbital that is made of a band's own states is taken to move with that band's edge from r²SCAN to HSE06. The formation energies above include that change, which is 0.52 eV for C on N (+, spin 1), 1.71 eV for the C vacancy (4−), 0.43 eV for H on Ag (−, spin 1/2) and 0.85 eV for H on N (2−).", "The remaining notes are on the crystal's structure and ground state.", "Its volume ends 5% smaller than in the measured structure from which it began."]}, "run_times": {"this_property": ["Our DFT code, r²SCAN single point, 2 runs (80 atoms): 19 s (12 k-points) and 85 s (54 k-points) on 16 vCPUs (Intel Xeon).", "Our DFT code, r²SCAN single point with band energies, 3 runs (80 atoms): from 30 s (12 k-points, bands at 8 k-points) to 48 s (24 k-points, bands at 4 k-points) on 16 vCPUs (Intel Xeon), summing to 2.0 min.", "Our DFT code, HSE06 single point with band energies (80 atoms, 10 k-points, bands at 2 k-points): 6.5 min on 32 vCPUs (Intel Xeon).", "Our DFT code, r²SCAN DFPT Γ-point phonons, permittivity and Born charges with their ground state (80 atoms, 20 k-points, further k-points of its own for the field's response): 26 min on 16 vCPUs (Intel Xeon).", "pydefect, finite-size charge corrections, 473 runs: 2 to 6 s each on 4 vCPUs, summing to 25 min.", "Our DFT code, r²SCAN DFPT permittivity and Born charges with their ground state (80 atoms, 20 k-points, further k-points of its own for the field's response): 76 s on 16 vCPUs (Intel Xeon).", "Our DFT code, RPA@r²SCAN dielectric matrix at one q-point with its ground state (80 atoms, 3 k-points, 3,663 empty bands, 100 eV screening cutoff): 21 min on 16 vCPUs (Intel Xeon).", "Our DFT code, DD-RSH-CAM single point (80 atoms, 10 k-points): 8.0 min on 32 vCPUs (Intel Xeon).", "Our DFT code, DD-RSH-CAM's screened stand-in single point with band energies (80 atoms, 10 k-points, bands at 2 k-points): 10 min on 32 vCPUs (Intel Xeon).", "Its runs, timed or not, include those on the perfect crystal, and any on an element, but not those behind its hull of competing phases."]}}